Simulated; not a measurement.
{"material": "amorphous ZrO₂", "defect": "Sn in place of Zr", "method": "These results are calculated by density functional theory, in the hybrid HSE06 unless a key names another functional. The film is modelled by 6 periodic cells, with no surface, which were chosen from 12 for a low energy and a wide gap. First the learned potential PET-MAD-S 1.6 quenched them from the melt at about 70 K/ps, with springs to keep hot anions from pairing. r²SCAN then aged each by keeping whichever of over 100 local disturbances lowered it, and r²SCAN+rVV10 relaxed it to zero stress. Plain r²SCAN then relaxed its atoms once more. Each site is a random Zr atom of a cell. The film only relaxes about the defect, and isn't melted or annealed with it, so an impurity that was there during growth may be bonded otherwise. Our plane-wave PAW DFT code relaxed each charge at fixed volume and spin, first in r²SCAN (500 eV) from distorted starts and from the neighbouring charges' structures, and then in HSE06 (450 eV) from the best of those, at Γ. Spin–orbit coupling and zero-point motion are left out. Charged cells have Kumagai and Oba's correction, and vertical levels that of Gake et al., both in our own code, with the film's dielectric constants from perturbation theory in r²SCAN, at Γ in one to three of its cells.", "known_error": "In our tests, mostly on vacancies, H and main-group guests in oxides and nitrides, a site's thermodynamic level in HSE06 moved by 0.05 eV in VASP at the same structures (root mean square), by 0.2 in a cell four times as large, and by 0.2 with 60% more starts, which moved a mean of six sites by 0.1. Most hardly moved, and a few by 1 eV or more. Those starts moved HSE06's vertical levels by 0.4 eV, and formation energies in both HSE06 and r²SCAN by 0.2, apart from two sites in Si₃N₄. Where we compared them, HSE06's gaps of such cells lay from about 1.5 eV under measured ones (SiO₂ and AlN) to about 1 over (Nb₂O₅), so whether a level near an edge is in a real film's gap isn't settled.", "check_against_measurements": "In HSE06, eleven vertical levels in amorphous oxides were 0.9 eV from measured absorption, photoemission and detrapping energies (root mean square), which misses our bar of 0.6, though an absorption also has the attraction that these leave out. The error in a change was 1.2 eV, against 2.1 for predicting none. HSE06's thermodynamic levels in two silicate glasses failed against redox potentials in melts: under 80% of pairs were in order, and changes were worse than predicting none. A melt compensates each charge and these cells don't, and the errors follow the defect's charge, by about 1 eV for each unit.", "definitions": "A level is the Fermi level at which two relaxed charges are equal in energy, whatever barrier lies between them. A vertical level keeps the atoms of its first charge, and has no attraction between electron and hole. Each method's edges are its own highest filled and lowest empty levels of the same cell with nothing added. They can be tail states, and they and the film's own traps can lie on the miscoordinated atoms that a fast quench leaves. U is the level at which a charge gains an electron less that at which it loses one. It is given only at sites where every carrier is on or beside the defect, and the spin on the Sn changes in both steps with no bond between anions made or broken, so its mean needn't be the difference of the mean levels. A carrier counts as spread if under about half of it lies in a sphere of 15 atoms' volume. So small a cell can't hold a shallow, hydrogen-like state. A state with no unpaired electron is spin-restricted. Each method has its own state of each charge, which is the lowest that it found, except that one with a spread carrier has to be 0.7 eV lower to count, and one with a carrier trapped elsewhere 0.5 eV. Charges that weren't tried can be lower, as the film itself can trap further carriers. A bond is any contact within 0.45 Å of the covalent radii's sum that no third atom bridges at over 80°. Formation energies have the Fermi level at the method's own valence edge, and exchange atoms with grey Sn and ω-Zr. They leave out what the glass itself gained, where undoing the defect shows a gain. If the Sn held all the change, its formal valence would be the charge plus 4. An atom's spin or share is that in its Voronoi cell.", "charges_tried": ["+1", "0", "−1", "−2"], "site": "6 of 6", "place_angstrom": [8.93, 6.11, 10.81], "bonds_of_the_Zr_that_was_there_in_r2scan": "O at 2.03, O at 2.11, O at 2.11, O at 2.11, O at 2.13, O at 2.17, O at 2.72 Å", "the_host_cells_atoms_by_number_of_bonds_in_r2scan": {"O": {"2": 3, "3": 46, "4": 23}, "Zr": {"5": 1, "6": 15, "7": 19, "8": 1}}, "structure_before_relaxing_made_from_the_r2scan_host": {"lattice_angstrom": [[10.994, 0.081, 0.074], [0.081, 10.905, 0.126], [0.074, 0.126, 11.398]], "positions_angstrom": {"O1": [4.86, 6.27, 2.72], "O2": [1.33, 9.78, 9.16], "O3": [1.56, 4.63, 2.19], "O4": [8.63, 9.08, 5.44], "O5": [1.15, 8.59, 0.86], "O6": [3.17, 3.55, 7.18], "O7": [1.29, 1.63, 1.76], "O8": [3.25, 0.79, 4.55], "O9": [8.78, 1.88, 11.35], "O10": [1.94, 6.89, 8.3], "O11": [4.23, 0.2, 7.14], "O12": [4.74, 4.0, 4.58], "O13": [1.36, 8.25, 5.72], "O14": [10.68, 7.02, 3.38], "O15": [9.12, 9.49, 0.29], "O16": [6.85, 5.17, 5.95], "O17": [9.93, 2.84, 2.06], "O18": [4.96, 5.86, 8.53], "O19": [7.55, 9.6, 9.31], "O20": [2.74, 5.62, 5.71], "O21": [7.05, 10.8, 6.62], "O22": [7.15, 7.21, 10.56], "O23": [6.08, 8.7, 4.34], "O24": [2.41, 1.27, 8.63], "O25": [8.53, 10.79, 3.04], "O26": [8.61, 3.41, 7.22], "O27": [5.68, 0.13, 3.44], "O28": [7.58, 5.42, 1.07], "O29": [0.25, 1.06, 4.26], "O30": [7.29, 3.99, 10.38], "O31": [9.87, 10.48, 9.27], "O32": [3.7, 9.11, 5.3], "O33": [3.99, 8.4, 8.26], "O34": [10.1, 6.32, 1.08], "O35": [4.88, 6.81, 5.82], "O36": [9.74, 4.17, 11.08], "O37": [2.22, 6.03, 0.09], "O38": [5.79, 3.35, 7.77], "O39": [5.4, 1.76, 5.48], "O40": [8.26, 4.4, 3.23], "O41": [3.13, 10.69, 11.05], "O42": [10.56, 3.95, 4.82], "O43": [4.65, 7.76, 10.76], "O44": [3.84, 3.52, 2.21], "O45": [0.65, 4.57, 8.17], "O46": [1.56, 3.14, 10.99], "O47": [7.77, 1.54, 8.84], "O48": [0.28, 0.12, 0.01], "O49": [0.97, 2.34, 6.91], "O50": [8.19, 2.13, 5.07], "O51": [9.76, 0.25, 6.69], "O52": [10.43, 7.45, 10.1], "O53": [6.68, 10.76, 0.66], "O54": [9.17, 5.47, 8.89], "O55": [4.88, 5.27, 11.4], "O56": [10.93, 6.08, 6.26], "O57": [7.51, 7.74, 2.2], "O58": [3.2, 4.48, 9.71], "O59": [2.13, 3.36, 4.54], "O60": [9.99, 8.19, 7.39], "O61": [2.49, 6.91, 3.2], "O62": [8.65, 6.5, 4.8], "O63": [4.62, 2.54, 10.69], "O64": [10.85, 9.64, 4.29], "O65": [10.77, 2.22, 9.39], "O66": [2.59, 9.57, 2.97], "O67": [6.43, 2.47, 2.07], "O68": [5.2, 10.3, 9.78], "O69": [3.85, 0.82, 1.68], "O70": [1.78, 10.8, 6.7], "O71": [5.13, 8.7, 1.71], "O72": [6.96, 8.06, 7.41], "Zr73": [1.81, 3.17, 8.94], "Zr74": [4.86, 4.76, 6.45], "Zr75": [8.81, 6.31, 2.68], "Zr76": [0.59, 2.77, 3.28], "Zr77": [10.78, 2.15, 0.3], "Zr78": [8.27, 11.0, 10.63], "Zr79": [2.06, 10.68, 1.35], "Zr80": [8.59, 9.63, 7.56], "Zr81": [4.85, 0.69, 11.36], "Zr82": [5.99, 8.37, 9.26], "Zr83": [1.09, 4.3, 6.12], "Zr84": [8.92, 3.3, 9.26], "Zr85": [1.01, 6.73, 1.73], "Zr86": [5.31, 10.55, 5.5], "Zr87": [2.97, 1.64, 6.38], "Zr88": [1.74, 10.13, 4.79], "Zr89": [10.83, 6.56, 8.28], "Zr90": [9.38, 0.24, 4.6], "Zr91": [4.16, 8.17, 3.35], "Zr92": [8.58, 4.17, 5.24], "Zr93": [4.9, 2.08, 3.3], "Zr94": [6.91, 7.29, 5.61], "Zr95": [7.09, 1.93, 6.89], "Zr96": [6.99, 9.75, 2.47], "Zr97": [0.28, 0.51, 7.99], "Zr98": [10.95, 9.33, 10.79], "Zr99": [10.35, 7.87, 5.25], "Zr100": [8.01, 3.36, 1.32], "Zr101": [3.33, 10.3, 8.94], "Zr102": [2.94, 4.11, 0.49], "Zr103": [3.01, 7.53, 6.56], "Zr104": [3.26, 4.99, 3.58], "Zr105": [5.44, 4.09, 9.67], "Zr106": [3.37, 6.56, 9.74], "Zr107": [5.81, 6.78, 0.9], "Sn108": [8.93, 6.11, 10.81]}}, "gap_in_hse06_ev": 5.24, "gap_in_r2scan_ev": 4.07, "levels": [{"charges": "+1/0", "above_valence_edge_in_hse06_ev": 0.67, "below_conduction_edge_in_hse06_ev": 4.57, "above_valence_edge_in_r2scan_ev": -0.02, "notes_on_hse06": ["Here the spin changes on the atoms beside the Sn, and hardly on the Sn itself."]}, {"charges": "0/−1", "above_valence_edge_in_hse06_ev": 4.55, "below_conduction_edge_in_hse06_ev": 0.69, "above_valence_edge_in_r2scan_ev": 3.76}, {"charges": "−1/−2", "above_valence_edge_in_hse06_ev": 3.39, "below_conduction_edge_in_hse06_ev": 1.85, "above_valence_edge_in_r2scan_ev": 2.56}, {"charges": "0/−2", "above_valence_edge_in_hse06_ev": 3.97, "below_conduction_edge_in_hse06_ev": 1.27, "above_valence_edge_in_r2scan_ev": 3.16}], "vertical_levels": [{"from_charge": "+1", "to_charge": "0", "above_valence_edge_in_hse06_ev": 2.42, "below_conduction_edge_in_hse06_ev": 2.82}, {"from_charge": "−1", "to_charge": "0", "above_valence_edge_in_hse06_ev": 3.1, "below_conduction_edge_in_hse06_ev": 2.14}, {"from_charge": "−1", "to_charge": "−2", "above_valence_edge_in_hse06_ev": 5.02, "below_conduction_edge_in_hse06_ev": 0.22}, {"from_charge": "−2", "to_charge": "−1", "above_valence_edge_in_hse06_ev": 1.85, "below_conduction_edge_in_hse06_ev": 3.39}], "u_by_charge_in_hse06_ev": {"−1": -1.16}, "states_in_hse06": [{"charge": "+1", "unpaired_electrons": 1, "carriers": "on or beside the defect", "lowest_of_the_charges_tried_at_fermi_levels": "below 0.67 eV", "formation_energy_in_r2scan_ev": 6.15, "correction_included_in_hse06_ev": 0.05, "bonds_of_the_added_Sn": "O at 2.01, O at 2.03, O at 2.05, O at 2.06, O at 2.12, O at 2.13 Å", "atoms_with_most_spin": [{"atom": "O36", "spin": 0.54, "from_the_added_atom_angstrom": 2.1, "bonds": "Sn at 2.13, Zr at 2.19, Zr at 2.52, Zr at 2.70 Å"}, {"atom": "O54", "spin": 0.44, "from_the_added_atom_angstrom": 2.1, "bonds": "Sn at 2.05, Zr at 2.20, Zr at 2.24 Å"}], "other_minima": [{"uncorrected_energy_over_this_in_hse06_ev": -0.16, "unpaired_electrons": 1, "carriers": "some trapped elsewhere in the film"}, {"uncorrected_energy_over_this_in_hse06_ev": 0.08, "unpaired_electrons": 1}], "unpaired_electrons_tried_in_either_method": [1], "starts": {"HSE06": 4, "r²SCAN": 9}, "largest_force_ev_per_angstrom": 0.028, "relaxed_positions_of_atoms_that_moved_over_0.15_angstrom": {"O17": [9.95, 3.02, 1.88], "O30": [7.24, 3.83, 10.45], "O36": [9.81, 4.37, 10.87], "O54": [9.17, 5.41, 9.04], "Sn108": [8.95, 6.31, 10.88]}}, {"charge": "0", "unpaired_electrons": 0, "lowest_of_the_charges_tried_at_fermi_levels": "above 0.67 eV and below 3.97 eV", "formation_energy_in_r2scan_ev": 6.13, "bonds_of_the_added_Sn": "O at 2.02, O at 2.05, O at 2.07, O at 2.10, O at 2.13, O at 2.13 Å", "unpaired_electrons_tried_in_either_method": [0], "starts": {"HSE06": 1, "r²SCAN": 10}, "largest_force_ev_per_angstrom": 0.02, "relaxed_positions_of_atoms_that_moved_over_0.15_angstrom": {"O30": [7.23, 3.85, 10.4]}}, {"charge": "−1", "unpaired_electrons": 1, "carriers": "on or beside the defect", "formation_energy_in_r2scan_ev": 9.9, "correction_included_in_hse06_ev": 0.1, "bonds_of_the_added_Sn": "O at 2.10, O at 2.13, O at 2.19, O at 2.24, O at 2.28, O at 2.31 Å", "atoms_with_most_spin": [{"atom": "Sn108", "spin": 0.39}, {"atom": "O22", "spin": 0.11, "from_the_added_atom_angstrom": 2.3, "bonds": "Zr at 2.02, Zr at 2.06, Sn at 2.31 Å"}], "other_minima": [{"uncorrected_energy_over_this_in_hse06_ev": 0.25, "unpaired_electrons": 1}], "unpaired_electrons_tried_in_either_method": [1], "starts": {"HSE06": 3, "r²SCAN": 13}, "largest_force_ev_per_angstrom": 0.007, "relaxed_positions_of_atoms_that_moved_over_0.15_angstrom": {"O22": [7.0, 7.28, 10.6], "O30": [7.23, 3.84, 10.38], "O34": [10.17, 6.19, 1.18], "O52": [10.74, 7.44, 10.12]}}, {"charge": "−2", "unpaired_electrons": 0, "carriers": "on or beside the defect", "lowest_of_the_charges_tried_at_fermi_levels": "above 3.97 eV", "formation_energy_in_r2scan_ev": 12.45, "correction_included_in_hse06_ev": 0.28, "bonds_of_the_added_Sn": "O at 2.19, O at 2.22, O at 2.33, O at 2.34 Å", "other_minima": [{"uncorrected_energy_over_this_in_hse06_ev": 0.11, "unpaired_electrons": 0}], "unpaired_electrons_tried_in_either_method": [0, 2], "starts": {"HSE06": 2, "r²SCAN": 32}, "largest_force_ev_per_angstrom": 0.029, "relaxed_positions_of_atoms_that_moved_over_0.15_angstrom": {"O1": [4.84, 6.26, 2.95], "O10": [2.11, 6.98, 8.21], "O11": [4.21, 0.39, 7.14], "O18": [5.0, 6.16, 8.82], "O22": [6.37, 7.58, 10.85], "O28": [7.48, 5.35, 1.24], "O33": [4.26, 8.8, 7.7], "O34": [10.17, 6.13, 1.2], "O35": [4.94, 6.76, 5.95], "O41": [3.18, 10.88, 11.04], "O43": [3.85, 8.41, 10.1], "O45": [0.91, 4.67, 8.14], "O52": [10.95, 7.42, 10.11], "O54": [9.41, 5.32, 8.82], "O55": [4.76, 5.44, 11.48], "O57": [7.55, 7.7, 2.36], "O63": [4.61, 2.72, 10.85], "O68": [5.29, 10.57, 9.74], "O72": [7.05, 7.94, 7.44], "Zr82": [5.83, 8.39, 9.17], "Zr105": [5.42, 4.27, 9.7], "Zr106": [3.22, 6.6, 9.85], "Zr107": [5.91, 6.64, 1.18], "Sn108": [9.02, 6.3, 10.78]}}]}